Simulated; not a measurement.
{"formula": "C14H18O10S2", "space_group": "P-1", "property": "electric field gradients and quadrupole couplings", "method": {"name": "r²SCAN+rVV10", "program": "dft", "known_error": "In our tests on 74 crystals, 83 quadrupole couplings of various elements lay typically 10% from the measured ones, and within 25% four times in five, though small ones can be far off."}, "notes": ["The gradients are for atoms at rest. Vzz is the tensor's principal value of largest size. A coupling is the size of eQVzz/h, for the isotope's tabulated quadrupole moment Q (Stone, IAEA, INDC(NDS)-0833, 2021). A site's number counts its element's sites in the structure's order.", "Our tests had no ²H. Where water or a CH₃, NH₃ or NH₄ group turns, a measured coupling is an average, and can be far smaller.", "The remaining notes are on the crystal's structure and ground state.", "In a crystal of molecules, the gap in r²SCAN+rVV10 was typically 35 to 45% narrower than by G₀W₀ in our tests."], "structure": {"cell": {"a": 7.265, "b": 7.129, "c": 8.831, "alpha": 81.29, "beta": 80.79, "gamma": 74.04}, "sites": [["C", "2i", 0.0229, 0.1734, 0.4101], ["C", "2i", 0.0309, 0.3709, 0.3281], ["C", "2i", 0.0674, 0.9487, 0.6444], ["C", "2i", 0.0896, 0.1203, 0.5536], ["C", "2i", 0.1429, 0.9064, 0.7969], ["C", "2i", 0.4029, 0.307, 0.9522], ["C", "2i", 0.4527, 0.7409, 0.3456], ["H", "2i", 0.1065, 0.7908, 1.0032], ["H", "2i", 0.1521, 0.2182, 0.5992], ["H", "2i", 0.2058, 0.5329, 0.2536], ["H", "2i", 0.2828, 0.2519, 0.9351], ["H", "2i", 0.3241, 0.7853, 0.4271], ["H", "2i", 0.3776, 0.4629, 0.9112], ["H", "2i", 0.428, 0.2759, 0.0727], ["H", "2i", 0.4389, 0.1861, 0.6401], ["H", "2i", 0.5106, 0.582, 0.3569], ["O", "2i", 0.0386, 0.8212, 0.9077], ["O", "2i", 0.1111, 0.5093, 0.7144], ["O", "2i", 0.2044, 0.4012, 0.3155], ["O", "2i", 0.2262, 0.7246, 0.1474], ["O", "2i", 0.2873, 0.9522, 0.8145], ["S", "2i", 0.3856, 0.8263, 0.1563]], "relaxed_in": "r²SCAN+rVV10", "starting_structure": "a measured one from the Crystallography Open Database"}, "values": {"sites": {"C1": {"Vzz_1e21_V_per_m2": 2.55, "asymmetry": 0.33}, "C2": {"Vzz_1e21_V_per_m2": 3.46, "asymmetry": 0.77}, "C3": {"Vzz_1e21_V_per_m2": 2.45, "asymmetry": 0.42}, "C4": {"Vzz_1e21_V_per_m2": 3.34, "asymmetry": 0.2}, "C5": {"Vzz_1e21_V_per_m2": 3.48, "asymmetry": 0.74}, "C6": {"Vzz_1e21_V_per_m2": 2.61, "asymmetry": 0.1}, "C7": {"Vzz_1e21_V_per_m2": 2.45, "asymmetry": 0.03}, "H1": {"Vzz_1e21_V_per_m2": 2.39, "asymmetry": 0.15, "isotope": "2H", "quadrupole_coupling_size_MHz": 0.165, "highest_NQR_line_MHz": 0.13}, "H2": {"Vzz_1e21_V_per_m2": 2.77, "asymmetry": 0.06, "isotope": "2H", "quadrupole_coupling_size_MHz": 0.191, "highest_NQR_line_MHz": 0.146}, "H3": {"Vzz_1e21_V_per_m2": 2.29, "asymmetry": 0.15, "isotope": "2H", "quadrupole_coupling_size_MHz": 0.158, "highest_NQR_line_MHz": 0.125}, "H4": {"Vzz_1e21_V_per_m2": 2.75, "asymmetry": 0.04, "isotope": "2H", "quadrupole_coupling_size_MHz": 0.19, "highest_NQR_line_MHz": 0.145}, "H5": {"Vzz_1e21_V_per_m2": 2.83, "asymmetry": 0.04, "isotope": "2H", "quadrupole_coupling_size_MHz": 0.195, "highest_NQR_line_MHz": 0.149}, "H6": {"Vzz_1e21_V_per_m2": 2.81, "asymmetry": 0.05, "isotope": "2H", "quadrupole_coupling_size_MHz": 0.194, "highest_NQR_line_MHz": 0.148}, "H7": {"Vzz_1e21_V_per_m2": 2.76, "asymmetry": 0.03, "isotope": "2H", "quadrupole_coupling_size_MHz": 0.191, "highest_NQR_line_MHz": 0.144}, "H8": {"Vzz_1e21_V_per_m2": 2.79, "asymmetry": 0.03, "isotope": "2H", "quadrupole_coupling_size_MHz": 0.193, "highest_NQR_line_MHz": 0.146}, "H9": {"Vzz_1e21_V_per_m2": 2.78, "asymmetry": 0.05, "isotope": "2H", "quadrupole_coupling_size_MHz": 0.192, "highest_NQR_line_MHz": 0.147}, "O1": {"Vzz_1e21_V_per_m2": 12.4, "asymmetry": 0.28, "Vzz_axis": "at 47° to the line to its nearest atom, an H", "isotope": "17O", "quadrupole_coupling_size_MHz": 7.71, "highest_NQR_line_MHz": 2.28}, "O2": {"Vzz_1e21_V_per_m2": -14.3, "asymmetry": 0.07, "Vzz_axis": "at 90° to its shortest bond (to C)", "isotope": "17O", "quadrupole_coupling_size_MHz": 8.88, "highest_NQR_line_MHz": 2.66}, "O3": {"Vzz_1e21_V_per_m2": 12.4, "asymmetry": 0.22, "Vzz_axis": "at 46° to the line to its nearest atom, an H", "isotope": "17O", "quadrupole_coupling_size_MHz": 7.65, "highest_NQR_line_MHz": 2.27}, "O4": {"Vzz_1e21_V_per_m2": 17.0, "asymmetry": 0.23, "Vzz_axis": "towards a neighbouring S", "isotope": "17O", "quadrupole_coupling_size_MHz": 10.5, "highest_NQR_line_MHz": 3.13}, "O5": {"Vzz_1e21_V_per_m2": -14.7, "asymmetry": 0.08, "Vzz_axis": "at 90° to its shortest bond (to C)", "isotope": "17O", "quadrupole_coupling_size_MHz": 9.11, "highest_NQR_line_MHz": 2.73}, "S": {"Vzz_1e21_V_per_m2": -21.4, "asymmetry": 0.51, "isotope": "33S", "quadrupole_coupling_size_MHz": 35.9, "highest_NQR_line_MHz": 18.7}}}, "ground_state": {"method": "r²SCAN+rVV10", "program": "dft", "energy_above_hull_meV_per_atom": 185, "magnetic_order": "none"}, "notes_on_the_results": {"notes": ["By Löwdin's projections, O2's p orbital along the axis of Vzz holds 1.82 electrons, and the two across it 1.48 each on average; O4's p orbital along the axis of Vzz holds 1.35 electrons, and the two across it 1.81 each on average; O5's p orbital along the axis of Vzz holds 1.82 electrons, and the two across it 1.48 each on average. These counts move charge from anions to cations, so they compare only between sites with like neighbours, and to about 0.03 electron. In our tests such counts followed large changes of a gradient, but not always those of about 10%.", "The remaining notes are on the crystal's structure and ground state.", "Its volume ends 5% smaller than in the measured structure from which it began. The calculation leaves out thermal and zero-point expansion."]}, "run_times": {"this_property": ["r²SCAN+rVV10 single point with electric field gradients (44 atoms, 100 k-points): 20 s on 16 vCPUs (AMD EPYC).", "r²SCAN+rVV10 single point (44 atoms, 100 k-points): 28 s on 16 vCPUs (AMD EPYC).", "Together these used 13 vCPU-minutes."]}}